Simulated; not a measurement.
{"formula": "ZnSe", "space_group": "R3m", "property": "band gap", "method": {"name": "HSE06, without phonons or spin–orbit coupling, but for the values that name the coupling", "program": "dft", "known_error": "In our tests on 150 semiconductors to which it gave 1 to 4 eV, HSE06 missed the measured gap by 0.3 eV on average, and was up to about 1 eV too narrow in ionic ones."}, "notes": ["The change that spin–orbit coupling makes to the gap is from HSE06 made self-consistent with it.", "In our tests on 16 gaps under 4 eV, HSE06 with the coupling was 0.2 eV narrower than measured on average, and it can be 1 eV narrower in an ionic crystal."], "values": {"band_gap_eV": 2.45, "gap_type": "direct", "valence_top_at": "Γ", "conduction_bottom_at": "Γ", "least_direct_gap_eV": 2.45, "band_gap_with_spin_orbit_eV": 2.31, "least_direct_gap_with_spin_orbit_eV": 2.31}, "measured": ["Measured on ZnSe (F-43m): band gap 2.82 eV.", "Measured on ZnSe (cubic, F-43m): band gap 2.67 eV (300 K).", "Measured on ZnSe (F-43m): band gap 2.7 eV (p-type).", "Measured on ZnSe (F-43m): band gap 2.67 eV (300 K, direct).", "Measured on ZnSe (F-43m): band gap 2.8 eV (bulk)."], "structure": {"cell": {"a": 4.001, "c": 49.239}, "sites": [["Zn", "3a", 0, 0, 0], ["Zn", "3a", 0, 0, 0.1334], ["Zn", "3a", 0, 0, 0.2668], ["Zn", "3a", 0, 0, 0.4001], ["Zn", "3a", 0, 0, 0.5335], ["Se", "3a", 0, 0, 0.0499], ["Se", "3a", 0, 0, 0.1833], ["Se", "3a", 0, 0, 0.3166], ["Se", "3a", 0, 0, 0.45], ["Se", "3a", 0, 0, 0.5834]], "relaxed_in": "r²SCAN", "starting_structure": "a calculated one from the Alexandria database"}, "ground_state": {"method": "r²SCAN", "program": "dft", "energy_above_hull_meV_per_atom": 0, "band_gap_eV": 1.91, "magnetic_order": "none"}, "run_times": {"this_property": ["HSE06 single point with band energies (10 atoms, 49 k-points, bands at 1 k-point): 19 s on 16 vCPUs (AMD EPYC).", "r²SCAN+SOC single point with band energies (10 atoms, 25 k-points, with a search for the band edges over many further k-points): 11 s on 16 vCPUs (AMD EPYC).", "HSE06+SOC single point (10 atoms, 49 k-points): 94 s on 16 vCPUs (AMD EPYC).", "Together these used 33 vCPU-minutes."]}}